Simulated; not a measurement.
{"formula": "CuFeS2", "space_group": "I-42d", "property": "the optical frequencies, with the atoms that move in each", "method": {"name": "lattice dynamics at Γ, starting from the crystal as relaxed in r²SCAN+D4", "program": "our DFT code", "run_in": "r²SCAN+D4", "as_run": ["Our DFT code calculated the vibrations at Γ from displacements in r²SCAN+D4, for the relaxed crystal, in its magnetic order."], "in_general": "The harmonic frequencies at the zone centre of the primitive cell are calculated in the ground state's own method and magnetic order, for a metal or an insulator. They leave out the longitudinal shift, anharmonicity and the rest of the zone, so they can't show that a crystal is stable. Against 15 or more crystals' measurements, r²SCAN's and HSE06's highest frequency was typically 2 or 3% off, more if soft. Our DFT code gives the force constants, or VASP the forces on displaced atoms, from which our own scripts take them. The scripts impose the crystal's symmetry and the acoustic sum rule, and find the modes."}, "notes": ["Our DFT code calculated the vibrations at Γ from displacements in r²SCAN+D4, for the relaxed crystal, in its magnetic order."], "values": {"lowest_optical_vibration_at_Γ_in_cm⁻¹": 82, "highest_vibration_at_Γ_without_the_longitudinal_shift_in_cm⁻¹": 368}, "structure": {"cell": {"a": 5.24, "c": 10.348}, "sites": [["Cu", "4a", 0, 0, 0], ["Fe", "4b", 0, 0, 0.5], ["S", "8d", 0.2545, 0.25, 0.125]], "relaxed_in": "r²SCAN+D4", "starting_structure": "a measured one from the Crystallography Open Database"}, "notes_on_the_results": {"notes": ["Optical vibrations at Γ in cm⁻¹, each with the element that has the largest share of its kinetic energy: 82 (×2, 72% Cu), 97 (44% Cu), 99 (62% Cu), 109 (×2, 53% Fe), 186 (×2, 50% Cu), 199 (51% Fe), 273 (74% S), 276 (×2, 76% S), 297 (100% S), 306 (100% S), 330 (×2, 62% S), 342 (100% S), 350 (72% S), 358 (×2, 69% S), 368 (73% S). In a polar crystal these are the transverse frequencies.", "Each element's frequency in cm⁻¹, if one of its atoms moved in every primitive cell, all in step, with the other atoms held, as a root mean square over sites and directions: Cu 146, Fe 224 and S 288. The root mean square of all the frequencies at Γ, with the three acoustic ones as zero, is 243 cm⁻¹."]}, "run_times": {"this_calculation": ["Our DFT code, r²SCAN+D4 finite-difference Γ-point phonons with their ground state (8 atoms, 245 k-points, spin-polarised): 3.1 min on 16 vCPUs (AMD EPYC)."]}}